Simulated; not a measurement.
{"formula": "NiTiO3", "space_group": "R-3", "property": "cell", "units": {"volume": "Å³ per atom", "a": "Å", "c": "Å"}, "notes": ["The measured volume is a single paper's, mostly at room temperature, and other papers' can differ from it by 1 or 2%.", "A calculated cell leaves out zero-point and thermal expansion, unless its method names them.", "The starting structure is a measured one from the Crystallography Open Database, with 10 atoms in the primitive cell.", "The ground states with a U are in r²SCAN+U (U = 2.4 eV on Ni and 1.4 eV on Ti) and PBE+U (U = 6.2 eV on Ni).", "Each ground state has the lowest of a few collinear magnetic orders, which needn't be the real crystal's.", "A method without structure_from relaxed the crystal itself. Its time sums all of its runs on this crystal, with any search of magnetic orders. A method with structure_from starts from that ground state, whose runs its time leaves out, and so does one with relaxed_again_from, which then relaxes the crystal by its own method. Runs on elements and free atoms, which many crystals share, are mostly left out too. Machines differ, so like runs' times can differ severalfold. K-points are counted before symmetry."], "calculated": {"learned potentials": [{"method": "PET-OMATPES (a learned potential that was trained on r²SCAN), at its own relaxed structure and not DFT's", "program": "UPET 0.3.1; MACE 0.3.16; ASE 3.30", "calculation": "a look by learned potentials", "values": {"volume": 10.02}, "vCPU_hours": 0.64, "longest_run": "The learned potentials MACE-MPA-0, PET-MAD, PET-OMat and PET-OMATPES, relaxation in each (30 atoms): 62 s on 4 vCPUs (AMD EPYC)"}], "the local density approximation": [{"method": "LDA", "program": "our DFT code", "values": {"volume": 9.42, "a": 4.947, "c": 13.335}, "magnetic_order": "antiferromagnetic", "vCPU_hours": 1.0, "longest_run": "Our DFT code, LDA single point (10 atoms, 432 k-points, spin-polarised): 54 s on 4 vCPUs (Intel Xeon)"}], "GGAs": [{"method": "AM05", "program": "VASP 6.6.1", "values": {"volume": 9.79, "a": 5, "c": 13.565}, "magnetic_order": "antiferromagnetic"}, {"method": "BLYP", "program": "our DFT code", "values": {"volume": 10.57, "a": 5.107, "c": 14.04}, "magnetic_order": "antiferromagnetic", "vCPU_hours": 0.76, "longest_run": "Our DFT code, BLYP relaxation (10 atoms, 98 k-points, spin-polarised, 8 steps): 2.1 min on 4 vCPUs (Intel Xeon)"}, {"method": "PBE", "program": "VASP 6.6.1", "values": {"volume": 10.23, "a": 5.059, "c": 13.842}, "magnetic_order": "antiferromagnetic"}, {"method": "PBE", "program": "our DFT code", "values": {"volume": 10.22, "a": 5.057, "c": 13.836}, "magnetic_order": "antiferromagnetic", "vCPU_hours": 0.4, "longest_run": "Our DFT code, PBE relaxation (10 atoms, 98 k-points, spin-polarised, 8 steps): 68 s on 4 vCPUs (Intel Xeon)"}, {"method": "PBEsol", "program": "our DFT code", "values": {"volume": 9.79, "a": 5.002, "c": 13.552}, "magnetic_order": "antiferromagnetic", "vCPU_hours": 0.58, "longest_run": "Our DFT code, PBEsol single point (20 atoms, 64 k-points, spin-polarised, light settings): 41 s on 4 vCPUs (Intel Xeon)"}, {"method": "PBEsol", "program": "VASP 6.6.1", "values": {"volume": 9.8, "a": 5.004, "c": 13.559}, "magnetic_order": "antiferromagnetic"}, {"method": "revPBE", "program": "our DFT code", "values": {"volume": 10.46, "a": 5.09, "c": 13.977}, "magnetic_order": "antiferromagnetic", "vCPU_hours": 0.76, "longest_run": "Our DFT code, revPBE single point with band energies (10 atoms, 432 k-points, bands at 22 k-points, spin-polarised): 2.2 min on 4 vCPUs (Intel Xeon)"}, {"method": "RPBE", "program": "our DFT code", "values": {"volume": 10.55, "a": 5.103, "c": 14.032}, "magnetic_order": "antiferromagnetic", "vCPU_hours": 0.58, "longest_run": "Our DFT code, RPBE relaxation (10 atoms, 98 k-points, spin-polarised, 8 steps): 2.4 min on 4 vCPUs (Intel Xeon)"}], "GGAs with dispersion forces": [{"method": "BEEF-vdW", "program": "VASP 6.6.1", "values": {"volume": 10.4, "a": 5.085, "c": 13.942}, "magnetic_order": "antiferromagnetic"}, {"method": "optB86b-vdW", "program": "VASP 6.6.1", "values": {"volume": 9.99, "a": 5.034, "c": 13.659}, "magnetic_order": "antiferromagnetic"}, {"method": "optB88-vdW", "program": "VASP 6.6.1", "values": {"volume": 10.12, "a": 5.047, "c": 13.755}, "magnetic_order": "antiferromagnetic"}, {"method": "PBE+D3", "program": "our DFT code", "caution": "Some of these results are doubtful; see the notes after them.", "values": {"volume": 10.03, "a": 5.038, "c": 13.693}, "magnetic_order": "antiferromagnetic", "vCPU_hours": 0.47, "longest_run": "Our DFT code, PBE+D3 relaxation (10 atoms, 98 k-points, spin-polarised, 7 steps): 62 s on 4 vCPUs (Intel Xeon)", "notes_on_the_results": {"notes": ["D3's coefficients change steeply with this crystal's size, which may have given it a false cell, energy, modulus or magnetic order."]}}, {"method": "rev-vdW-DF2", "program": "VASP 6.6.1", "values": {"volume": 10.02, "a": 5.039, "c": 13.677}, "magnetic_order": "antiferromagnetic"}, {"method": "revPBE+D3", "program": "our DFT code", "caution": "Some of these results are doubtful; see the notes after them.", "values": {"volume": 10.06, "a": 5.043, "c": 13.7}, "magnetic_order": "antiferromagnetic", "vCPU_hours": 0.68, "longest_run": "Our DFT code, revPBE+D3 relaxation (10 atoms, 98 k-points, spin-polarised, 4 steps): 80 s on 4 vCPUs (Intel Xeon)", "notes_on_the_results": {"notes": ["D3's coefficients change steeply with this crystal's size, which may have given it a false cell, energy, modulus or magnetic order."]}}, {"method": "rVV10", "program": "VASP 6.6.1", "values": {"volume": 10.35, "a": 5.084, "c": 13.871}, "magnetic_order": "antiferromagnetic"}, {"method": "vdW-DF-cx", "program": "VASP 6.6.1", "values": {"volume": 9.88, "a": 5.018, "c": 13.589}, "magnetic_order": "antiferromagnetic"}, {"method": "vdW-DF2", "program": "VASP 6.6.1", "values": {"volume": 10.82, "a": 5.149, "c": 14.14}, "magnetic_order": "antiferromagnetic"}, {"method": "vdW-DF3-opt2", "program": "VASP 6.6.1", "values": {"volume": 9.97, "a": 5.032, "c": 13.647}, "magnetic_order": "antiferromagnetic"}], "meta-GGAs": [{"method": "LAK", "program": "VASP 6.6.1", "values": {"volume": 10.33, "a": 5.07, "c": 13.917}, "magnetic_order": "antiferromagnetic"}, {"method": "MS2", "program": "VASP 6.6.1", "values": {"volume": 9.98, "a": 5.022, "c": 13.711}, "magnetic_order": "antiferromagnetic"}, {"method": "revTPSS", "program": "VASP 6.6.1", "values": {"volume": 10.03, "a": 5.034, "c": 13.706}, "magnetic_order": "antiferromagnetic"}, {"method": "r²SCAN", "program": "our DFT code", "values": {"volume": 10.0, "a": 5.025, "c": 13.726}, "magnetic_order": "antiferromagnetic", "vCPU_hours": 0.69, "longest_run": "Our DFT code, r²SCAN single point (10 atoms, 4×4×4 k-mesh, spin-polarised, light settings): 28 s on 4 vCPUs (Intel Xeon)"}, {"method": "r²SCAN", "program": "VASP 6.6.1", "values": {"volume": 10.01, "a": 5.022, "c": 13.74}, "magnetic_order": "antiferromagnetic"}, {"method": "r²SCAN", "program": "ABINIT 10.8.3", "values": {"volume": 10.03, "a": 5.029, "c": 13.742}, "magnetic_order": "antiferromagnetic"}, {"method": "r²SCAN+D3", "program": "our DFT code", "values": {"volume": 9.92, "a": 5.013, "c": 13.674}, "magnetic_order": "antiferromagnetic", "vCPU_hours": 0.97, "longest_run": "Our DFT code, r²SCAN+D3 single point (20 atoms, 32 k-points, spin-polarised, light settings): 48 s on 4 vCPUs (Intel Xeon)"}, {"method": "r²SCAN+D4", "program": "our DFT code", "values": {"volume": 9.93, "a": 5.015, "c": 13.683}, "magnetic_order": "antiferromagnetic", "vCPU_hours": 0.96, "longest_run": "Our DFT code, r²SCAN+D4 single point (10 atoms, 98 k-points, spin-polarised): 44 s on 4 vCPUs (Intel Xeon)"}, {"method": "r²SCAN+rVV10", "program": "our DFT code", "values": {"volume": 9.92, "a": 5.014, "c": 13.667}, "magnetic_order": "antiferromagnetic", "vCPU_hours": 1.5, "longest_run": "Our DFT code, r²SCAN+rVV10 relaxation (10 atoms, 98 k-points, spin-polarised, 8 steps): 55 s on 16 vCPUs (Intel Xeon)"}], "functionals with a Hubbard U": [{"method": "PBE+U", "program": "our DFT code", "values": {"volume": 10.48, "a": 5.087, "c": 14.028}, "magnetic_order": "antiferromagnetic", "vCPU_hours": 0.45, "longest_run": "Our DFT code, PBE+U single point (10 atoms, 432 k-points, spin-polarised): 1.7 min on 4 vCPUs (Intel Xeon)"}, {"method": "r²SCAN+U", "program": "our DFT code", "values": {"volume": 10.12, "a": 5.042, "c": 13.797}, "magnetic_order": "antiferromagnetic", "vCPU_hours": 1.2, "longest_run": "Our DFT code, r²SCAN+U single point (10 atoms, 8×8×8 k-mesh, spin-polarised): 85 s on 16 vCPUs (Intel Xeon)"}], "hybrid functionals": [{"method": "B3LYP", "program": "our DFT code", "values": {"volume": 10.31, "a": 5.062, "c": 13.937}, "magnetic_order": "antiferromagnetic", "vCPU_hours": 5.5, "longest_run": "Our DFT code, B3LYP relaxation (20 atoms, 32 k-points, spin-polarised, 8 steps): 6.9 min on 16 vCPUs (Intel Xeon)"}, {"method": "HSE06", "program": "our DFT code", "values": {"volume": 10.04, "a": 5.022, "c": 13.788}, "magnetic_order": "antiferromagnetic", "vCPU_hours": 5.4, "longest_run": "Our DFT code, HSE06 relaxation (20 atoms, 32 k-points, spin-polarised, 5 steps): 7.2 min on 16 vCPUs (Intel Xeon)"}, {"method": "HSE06+D3", "program": "our DFT code", "caution": "Some of these results are doubtful; see the notes after them.", "values": {"volume": 9.84, "a": 4.995, "c": 13.662}, "magnetic_order": "antiferromagnetic", "vCPU_hours": 11, "longest_run": "Our DFT code, HSE06+D3 relaxation (20 atoms, 32 k-points, spin-polarised, 6 steps): 23 min on 16 vCPUs (Intel Xeon)", "notes_on_the_results": {"notes": ["D3's coefficients change steeply with this crystal's size, which may have given it a false cell, energy, modulus or magnetic order."]}}, {"method": "HSEsol", "program": "our DFT code", "values": {"volume": 9.75, "a": 4.981, "c": 13.615}, "magnetic_order": "antiferromagnetic", "vCPU_hours": 6.7, "longest_run": "Our DFT code, HSEsol relaxation (20 atoms, 32 k-points, spin-polarised, 6 steps): 7.7 min on 16 vCPUs (Intel Xeon)"}, {"method": "PBE0", "program": "our DFT code", "values": {"volume": 10.03, "a": 5.021, "c": 13.784}, "magnetic_order": "antiferromagnetic", "vCPU_hours": 4.6, "longest_run": "Our DFT code, PBE0 relaxation (20 atoms, 32 k-points, spin-polarised, 5 steps): 5.1 min on 16 vCPUs (Intel Xeon)"}, {"method": "r²SCAN0", "program": "our DFT code", "values": {"volume": 9.92, "a": 5.005, "c": 13.726}, "magnetic_order": "antiferromagnetic", "vCPU_hours": 10, "longest_run": "Our DFT code, r²SCAN0 relaxation (10 atoms, 4×4×4 k-mesh, spin-polarised, 6 steps): 7.2 min on 16 vCPUs (Intel Xeon)"}, {"method": "r²SCANh", "program": "our DFT code", "values": {"volume": 9.97, "a": 5.015, "c": 13.734}, "magnetic_order": "antiferromagnetic", "vCPU_hours": 4.8, "longest_run": "Our DFT code, r²SCANh relaxation (20 atoms, 32 k-points, spin-polarised, 5 steps): 3.8 min on 16 vCPUs (Intel Xeon)"}]}, "without_a_value": [{"methods": ["SCAN in VASP"], "why": "Our set-up doesn't run it."}, {"methods": ["r²SCAN-L in VASP"], "why": "Our set-up doesn't run it."}, {"methods": ["OFR2 in VASP"], "why": "Our set-up doesn't run it."}]}